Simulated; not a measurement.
{"formula": "La2Mg4IrAg", "space_group": "Amm2", "property": "orbital make-up of the electronic states", "method": {"name": "r²SCAN, with Löwdin's projections of the states", "program": "our DFT code", "known_error": "In our tests on 61 crystals, our DFT code and VASP agreed within 0.05 eV on a centre and 1 point on a share nine times in ten, but another choice of orbitals often changes a share by 10 to 60% of itself, and typically moves a centre by 0.1 eV, or by 0.3 for an early metal's d and 0.7 for a metal's p."}, "notes": ["Our DFT code projects the states on free atoms' orbitals, made orthogonal by Löwdin's method, and our own script averages over energy, so counts and shares are approximate.", "A shell's centre is the mean energy of the middle 80% of its filled states, over all its element's atoms, and its marks are the means around their 10% and 90% points. Its count includes its share of the bonds, so a formally empty shell has one too.", "Energies are from the Fermi level, and states are counted down to −12 eV, or −17 for La 5d. A shell may have gaps between its marks, so its centre is a mean and needn't be a level. Weight in a distant band can pull a mark far out, and the centre too.", "Densities of states are of both spins, and are converged to about 5%, except beside narrow peaks and in dips. Those at the Fermi level are averaged over about 0.1 eV, so beside a steep edge they take in its tail.", "The rest of the states lies in shells that aren't named, such as most elements' outer s, or in no orbital, as between the atoms. Most metals' empty p shells aren't projected on, so their neighbours' counts and shares take in part of that weight.", "The d shell of La is wide enough to take in part of the neighbours' states, so its weight in the filled states and at the Fermi level can be too high.", "The f shell of La is empty in the free atom, so its count is mixed in from other states, and its weight in the filled states and at the Fermi level depends much on the projection.", "These states are calculated without spin–orbit coupling, which would split Ir 5d."], "values": {"filled_shells": {"La 5d": {"electrons_per_atom": 2.7, "centre_eV": -1.8, "lower_mark_eV": -4.2, "upper_mark_eV": -0.3}, "La 4f": {"electrons_per_atom": 0.2, "centre_eV": -1.32, "lower_mark_eV": -3.7, "upper_mark_eV": -0.2}, "Ir 5d": {"electrons_per_atom": 8.5, "centre_eV": -2.28, "lower_mark_eV": -3.1, "upper_mark_eV": -1.3}, "Ag 4d": {"electrons_per_atom": 9.8, "centre_eV": -5.6, "lower_mark_eV": -5.8, "upper_mark_eV": -5.3}}, "states_at_the_fermi_level_per_eV_per_atom": 0.5, "mean_states_per_eV_per_atom_in_ranges_from_the_fermi_level": {"−1.5 to 0 eV": 0.53, "−0.3 to 0 eV": 0.59, "0 to 0.3 eV": 0.5, "0 to 1.5 eV": 0.68}, "shares_at_the_fermi_level_percent": {"La 5d": 47, "Ir 5d": 8, "La 4f": 5, "Ag 4d": 1, "the rest": 39}, "states_at_the_fermi_level_per_eV_per_atom_of_its_element": {"La 5d": 0.95, "La 4f": 0.1, "Ir 5d": 0.32, "Ag 4d": 0.028}}, "structure": {"cell": {"a": 8.39, "b": 4.378, "c": 10.465}, "sites": [["La", "2a", 0, 0, 0], ["La", "2b", 0.5, 0, 0.1194], ["Mg", "4c", 0.1863, 0, 0.7156], ["Mg", "4c", 0.2937, 0, 0.4058], ["Ir", "2a", 0, 0, 0.2802], ["Ag", "2b", 0.5, 0, 0.8328]], "relaxed_in": "r²SCAN", "starting_structure": "a calculated one from the Open Quantum Materials Database"}, "ground_state": {"method": "r²SCAN", "program": "our DFT code", "energy_above_hull_meV_per_atom": 9, "magnetic_order": "none"}, "notes_on_the_results": {"notes": ["Within 1.5 eV of the Fermi level the density of states, per eV and atom and averaged over about 0.1 eV, is highest (1.09) at the upper end of that range. Within 1.5 eV of the Fermi level it is lowest (0.29) at −1.45 eV."]}, "run_times": {"this_property": ["Our DFT code, r²SCAN single point with density of states (8 atoms, 405 k-points, 2,048-point k-mesh for the density of states): 47 s on 16 vCPUs (AMD EPYC)."]}}